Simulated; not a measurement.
{"formula": "CdC2O2N2H6I2", "space_group": "P-1", "property": "Seebeck coefficient against doping and temperature", "of": {"carriers": "holes"}, "method": {"name": "Boltzmann equation at a constant relaxation time, on r²SCAN's bands with spin–orbit coupling and without rVV10", "program": "The DFT code and BoltzTraP2 26.3.1", "known_error": "In our only tests with gaps over 1 eV in r²SCAN, on three oxides and TiCoSb, whose gaps reach 2.2 eV, it fell short of all 14 measured coefficients, typically by a third."}, "notes": ["BoltzTraP2 interpolated the bands from 631 k-points that symmetry leaves distinct, and misses further points near the edges by about 1 meV.", "Each mass is that of one parabolic band with as many holes and the same conductivity or Seebeck coefficient.", "While one sign of carrier conducts, the coefficient depends on how the relaxation time changes with energy, and not on its length. The second set of values has scattering in proportion to the density of states, which in doped crystals missed measurements by more, nearly always falling short, and sometimes had the wrong sign.", "The highest power factor is sought among the dopings of 10¹⁷ to 10²¹ per cm³ that give the coefficient the carriers' own sign, and leave the Fermi level within 0.5 eV of the gap.", "Doping only moves the Fermi level in the static crystal's bands, which is crude at 10²¹ per cm³. Phonon drag and polarons are left out, and whether the crystal can be so doped or so heated isn't calculated.", "The remaining notes are on the crystal's structure and ground state.", "The gap in r²SCAN+rVV10 is typically 20 to 30% too narrow, by our tests."], "caution": "Some of these results are doubtful; see the notes after them.", "values": {"net_doping_per_cm3": [1e+18, 1e+19, 1e+20, 1e+21], "seebeck_coefficient_microvolt_per_K": {"300 K": [647, 448, 249, 43], "600 K": [684, 486, 286, 74], "900 K": [704, 505, 306, 97]}, "seebeck_coefficient_with_scattering_by_density_of_states_microvolt_per_K": {"300 K": [662, 464, 270, 67], "600 K": [709, 510, 310, 84], "900 K": [716, 517, 316, 91]}, "seebeck_coefficient_by_axis_microvolt_per_K": {"best conducting": {"300 K": [648, 450, 251, 43], "600 K": [685, 486, 286, 73], "900 K": [704, 505, 305, 95]}, "second": {"300 K": [580, 382, 179, -38], "600 K": [629, 431, 232, 134], "900 K": [727, 530, 338, 235]}, "third": {"300 K": [597, 399, 200, 18], "600 K": [666, 468, 272, 153], "900 K": [768, 570, 378, 240]}}, "conductivity_over_relaxation_time_1e18_per_ohm_m_s": {"300 K": [0.028, 0.28, 2.8, 25], "600 K": [0.026, 0.26, 2.6, 23], "900 K": [0.024, 0.24, 2.4, 21]}, "conductivity_over_relaxation_time_by_axis_1e18_per_ohm_m_s": {"best conducting": {"300 K": [0.082, 0.82, 8.2, 75], "600 K": [0.077, 0.77, 7.7, 69], "900 K": [0.071, 0.71, 7.0, 61]}, "second": {"300 K": [0.0016, 0.016, 0.15, 0.31], "600 K": [0.00089, 0.0089, 0.082, 0.39], "900 K": [0.00074, 0.0074, 0.071, 0.66]}, "third": {"300 K": [0.0002, 0.002, 0.018, 0.075], "600 K": [0.00013, 0.0013, 0.013, 0.097], "900 K": [0.00014, 0.0014, 0.013, 0.15]}}, "fermi_level_below_the_valence_band_top_eV": {"300 K": [-0.14, -0.08, -0.02, 0.11], "600 K": [-0.32, -0.2, -0.07, 0.11], "900 K": [-0.51, -0.33, -0.14, 0.1]}, "conductivity_mass_in_electron_masses": {"300 K": [1.0, 1.0, 1.0, 1.1], "600 K": [1.1, 1.1, 1.1, 1.2], "900 K": [1.2, 1.2, 1.2, 1.4]}, "seebeck_mass_in_electron_masses": {"300 K": [3.3, 3.3, 3.1, 1.4], "600 K": [2.2, 2.2, 2.1, 1.3], "900 K": [1.7, 1.7, 1.6, 1.2]}, "highest_power_factor_over_relaxation_time_1e10_W_per_m_K2_s": {"300 K": 20, "600 K": 27, "900 K": 30}, "doping_at_that_power_factor_per_cm3": {"300 K": 2e+20, "600 K": 3e+20, "900 K": 4e+20}, "seebeck_coefficient_at_that_power_factor_microvolt_per_K": {"300 K": 182, "600 K": 186, "900 K": 190}, "gap_of_these_bands_eV": 3.34}, "structure": {"cell": {"a": 4.169, "b": 7.424, "c": 8.236, "alpha": 115.99, "beta": 95.72, "gamma": 95.55}, "sites": [["Cd", "1a", 0, 0, 0], ["C", "2i", 0.1669, 0.8, 0.2707], ["O", "2i", 0.0273, 0.9349, 0.2556], ["N", "2i", 0.2216, 0.7854, 0.4244], ["H", "2i", 0.1427, 0.8819, 0.5408], ["H", "2i", 0.2556, 0.6856, 0.1536], ["H", "2i", 0.3272, 0.6688, 0.4252], ["I", "2i", 0.4227, 0.6902, 0.816]], "relaxed_in": "r²SCAN+rVV10", "starting_structure": "a calculated one from the Materials Project"}, "ground_state": {"method": "r²SCAN+rVV10", "program": "dft", "energy_above_hull_meV_per_atom": 87, "magnetic_order": "none"}, "notes_on_the_results": {"notes": ["The bands have a gap of 3.34 eV, against a gap of 3.44 eV without spin–orbit coupling.", "Within 0.3 eV of their top, the valence bands have maxima at the zone-boundary point k = (0, 0.5, 0) (one valley) and at the zone-boundary point k = (0.5, 0, 0) (one valley, 0.29 eV lower). Here k is in the reciprocal axes of the conventional cell. Valleys with a barrier of under 15 meV between them count as one.", "The values without an axis are for grains of all orientations side by side. In so low a symmetry the axes are the conductivity's principal ones, which are found anew at each doping and temperature. It can conduct under 5% as well along the second and along the third as it does at best, so the coefficient there is of little use."]}, "run_times": {"this_property": ["r²SCAN single point (15 atoms, 48 k-points): 12 s on 4 vCPUs (AMD EPYC).", "r²SCAN single point (15 atoms, 200 k-points): 10 s on 16 vCPUs (AMD EPYC).", "r²SCAN single point with band energies, 2 runs (15 atoms, 48 k-points): 6 s (bands at 45 k-points) and 15 s (bands at 175 k-points) on 16 vCPUs (AMD EPYC).", "r²SCAN single point with band energies (15 atoms, 48 k-points, bands at 15 k-points): 11 s on 4 vCPUs (AMD EPYC).", "r²SCAN+SOC single point with band energies, 3 runs (15 atoms, 48 k-points): from 25 s (bands at 101 k-points) to 42 s (bands at 306 k-points) on 16 vCPUs, summing to 99 s.", "BoltzTraP2, band interpolation and Boltzmann transport (15 atoms, 7 bands, 631 irreducible k-points): 10 s on 4 vCPUs (Intel Xeon).", "BoltzTraP2, band interpolation and search for valleys (15 atoms, 7 bands, 631 irreducible k-points): 7 s on 4 vCPUs (Intel Xeon).", "Together these used 37 vCPU-minutes."]}}